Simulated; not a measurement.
{"formula": "NiNb3Se6", "space_group": "P6_322", "property": "surface energy and work function", "of": {"face": "(1 0 -1 1)", "terminations": ["Se, with Se at 0.45 Å, Nb at 0.63 Å, Se at 0.81 Å, Se at 1.25 Å, Nb at 1.43 Å, Se at 1.59 Å, Se at 2.07 Å, Nb at 2.23 Å, Se at 2.40 Å and Ni at 2.64 Å beneath it as cut", "Nb, with Se at 0.16 Å, Se at 0.64 Å, Nb at 0.81 Å, Se at 0.97 Å and Ni at 1.21 Å beneath it as cut"]}, "method": {"name": "r²SCAN on a slab", "program": "dft", "known_error": "In our r²SCAN tests on four faces of Fe and Ni, work functions were 0.25 to 1.0 eV too low, and Fe's mean surface energy matched measurement; other magnets' are untested."}, "notes": ["Those differ slightly, which adds to the error of any difference between the runs, and can by itself fail a check.", "The slab was started in the crystal's magnetic order, and no other was tried at the face.", "The surface stress is rough: in our test on one face of a metal, it went from 0.8 to 1.9 N/m with the mesh and the thickness.", "The moments are sizes, for each element's outermost atoms, however deep those lie. Each is within a sphere whose radius is about 0.4 of its atom's shortest bond, so a change in that bond at the face changes the value by that alone.", "The cut breaks 10.9 Nb–Se (2.60 to 2.63 Å), 9.7 Nb–Nb (3.49 Å) and 2.4 Ni–Se (2.52 Å) bonds per nm², for the two new faces together.", "The slab's two sides differ, so its energy and stress are their means, and any pair of numbers is in the order of the terminations.", "The slab is bare and stoichiometric. A learned potential (PET-OMat) chose its cut and starting positions, from which r²SCAN relaxed it, with its middle held. A reconstruction may have been missed, and no other thickness was tried.", "The remaining notes are on the crystal's structure and ground state.", "Without a U, r²SCAN can turn an insulating sulfide or selenide with moments into a metal, as r²SCAN did GaV₄S₈ in our tests, though most such metals had no gap in HSE06 either.", "r²SCAN can give a metal moments that are too large, or that the real one lacks, and can choose the wrong order."], "caution": "Some of these results are doubtful; see the notes after them.", "values": {"mean_surface_energy_J_per_m2": 1.07, "work_function_eV": [5.06, 4.36], "mean_tensile_surface_stress_averaged_over_directions_N_per_m": 0.5, "outer_atoms_move_out_from_slab_middle_A": [{"Se": 0.08}, {"Nb": -0.48}], "moment_within_spheres_of_topmost_atoms_μB": [{"Ni": 1.14}, {"Ni": 0.29}], "their_moment_within_spheres_in_the_crystal_μB": [{"Ni": 1.14}, {"Ni": 1.14}]}, "structure": {"cell": {"a": 6.048, "c": 12.575}, "sites": [["Ni", "2c", "1/3", "2/3", 0.25], ["Nb", "2a", 0, 0, 0], ["Nb", "4f", "1/3", "2/3", 0.5007], ["Se", "12i", 0.0023, 0.3332, 0.8682]], "relaxed_in": "r²SCAN", "starting_structure": "a calculated one from the Materials Project", "slab": {"atoms": 60, "thickness_A": 14.5, "surface_cell": {"a": 6.05, "b": 13.95, "gamma": 77.5}}}, "ground_state": {"method": "r²SCAN", "program": "dft", "energy_above_hull_meV_per_atom": 6, "magnetic_order": "antiferromagnetic"}, "notes_on_the_results": {"notes": ["Relaxing moves Ni atoms by up to 1.6 Å, so the values are of a face that has rearranged, and may no longer end as it was cut.", "Another cut of this face gives 1.07 J/m², as the mean of its two sides."]}, "run_times": {"this_property": ["The learned potential PET-OMat, first guess at the structure, which DFT may not use (20 atoms): 11 s on 4 vCPUs (AMD EPYC).", "The learned potential PET-OMat, screening and relaxations of candidate slabs, 3 runs (at most 96 atoms): from 61 s (1 face) to 3.3 min (9 faces) on 16 vCPUs, summing to 5.4 min.", "r²SCAN relaxation in a fixed cell (20 atoms, 36 k-points, spin-polarised, cell with vacuum, 4 steps): 3.0 min on 4 vCPUs (Intel Xeon 6975P-C).", "r²SCAN relaxation in a fixed cell (40 atoms, 24 k-points, spin-polarised, cell with vacuum, 6 steps): 6.7 min on 16 vCPUs (AMD EPYC).", "r²SCAN single point (20 atoms, 81 k-points, spin-polarised, cell with vacuum): 6.1 min on 4 vCPUs (Intel Xeon Platinum 8488C).", "r²SCAN single point (40 atoms, 54 k-points, spin-polarised, cell with vacuum): 6.2 min on 16 vCPUs (AMD EPYC).", "r²SCAN single point (40 atoms, 324 k-points, spin-polarised): 4.7 min on 32 vCPUs (AMD EPYC).", "r²SCAN single point (20 atoms, 486 k-points, spin-polarised): 21 min on 4 vCPUs (Intel Xeon 6975P-C).", "r²SCAN relaxation in a fixed cell, 3 runs (18 k-points, spin-polarised, cell with vacuum): from 4.7 min (60 atoms, 7 steps) to 9.6 min (60 atoms, 12 steps) on 16 vCPUs (AMD EPYC), summing to 20 min.", "r²SCAN single point, 5 runs (spin-polarised): from 3.4 min (40 atoms, 45 k-points, cell with vacuum) to 11 min (60 atoms, 36 k-points, cell with vacuum) on 16 vCPUs, summing to 29 min.", "Together these used 22 vCPU-hours.", "These runs were for 5 cuts of its faces together."]}}